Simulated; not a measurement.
{"formula": "LaMnSbO", "space_group": "P4/nmm", "property": "electronic permittivity and Born charges", "method": {"name": "HSE06 perturbation theory, with the ions held, on the structure from r²SCAN, in its magnetic order", "program": "dft", "known_error": "In our tests of HSE06 on 15 magnetic insulators, beside four in which it gave no value or didn't finish, the electronic permittivity was typically 6% from the measured one, and no crystal's mean error was much over 10%, except in two compounds of Eu, whose values were 20 and 51% too high."}, "notes": ["The indices and the reflectance, at normal incidence, hold well below the gap and above the vibrations, and the polarisability is by Clausius and Mossotti's relation. A single permittivity is a mean over directions, and the single index and the reflectance follow from the mean electronic permittivity. The principal indices are listed lowest first, and the birefringence is their spread.", "Tensors have x along a and y in the plane of a and b, and a Born tensor is that of the atom at its site's listed position, with a row for each direction of the field.", "The structure's stability wasn't tested in HSE06.", "The values leave out spin–orbit coupling.", "The remaining notes are on the crystal's structure and ground state.", "r²SCAN can choose the wrong magnetic order, or give one to a crystal that really has none."], "caution": "Some of these results are doubtful; see the notes after them.", "values": {"electronic_permittivity": 8.58, "refractive_index": 2.93, "principal_refractive_indices": [2.693, 3.04, 3.04], "birefringence": 0.347, "reflectance_below_the_gap": 0.241, "electronic_polarisability_Å3_per_formula_unit": 14.8, "electronic_permittivity_tensor": [[9.24, 0, 0], [0, 9.24, 0], [0, 0, 7.25]], "born_charges_e": [{"site": "La", "mean": 4.82, "tensor": [[4.58, 0, 0], [0, 4.58, 0], [0, 0, 5.29]]}, {"site": "Mn", "mean": 0.97, "tensor": [[1.22, 0, 0], [0, 1.22, 0], [0, 0, 0.47]]}, {"site": "Sb", "mean": -2.31, "tensor": [[-2.58, 0, 0], [0, -2.58, 0], [0, 0, -1.75]]}, {"site": "O", "mean": -3.49, "tensor": [[-3.22, 0, 0], [0, -3.22, 0], [0, 0, -4.01]]}]}, "structure": {"origin_choice": 2, "cell": {"a": 4.246, "c": 9.614}, "sites": [["La", "2c", 0.25, 0.25, 0.3812], ["Mn", "2a", 0.75, 0.25, 0], ["Sb", "2c", 0.25, 0.25, 0.8221], ["O", "2b", 0.75, 0.25, 0.5]], "relaxed_in": "r²SCAN", "starting_structure": "a calculated one from the Materials Project"}, "ground_state": {"method": "r²SCAN", "program": "dft", "energy_above_hull_meV_per_atom": 0, "magnetic_order": "antiferromagnetic"}, "notes_on_the_results": {"notes": ["Where the gap without exact exchange is narrow or closed, as it is here, HSE06's electronic permittivity can be far off.", "The remaining notes are on the crystal's structure and ground state.", "Without a U, the gap in r²SCAN of a compound with moments on an open d shell can be several times too narrow."]}, "run_times": {"this_property": ["HSE06 single point (8 atoms, 75 k-points, spin-polarised): 44 s on 16 vCPUs (AMD EPYC).", "HSE06 DFPT permittivity and Born charges with their ground state (8 atoms, 75 k-points, 864-point k-mesh for the field's response in a reduced basis, 2,048-point k-mesh for the sum of the electric susceptibility, 18-point k-mesh for the exact exchange in that response, spin-polarised): 19 min on 32 vCPUs (AMD EPYC).", "Together these used 10 vCPU-hours."]}}